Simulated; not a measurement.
{"formula": "V2AlC", "space_group": "P6_3/mmc", "property": "dilute substitutional solute", "of": {"solute": "Y"}, "method": {"name": "r²SCAN supercell, relaxed in a fixed cell and corrected for its strain", "program": "dft", "known_error": "In pure non-magnetic metals, plain r²SCAN missed 22 measured heats of solution by 0.13 eV on average and up to 0.5, 32 changes of volume by 0.6 Å³ and up to 3.8, with transition metals' the worst, and 18 bindings with a vacancy by 0.07 eV and up to 0.2, and all three heats at saturation were 0.3 to 0.7 eV too high; no compound was checked."}, "notes": ["One atom of Y took the place of one of V or Al or C in a supercell of 96 atoms that repeats every 10.0 Å, and the atoms were relaxed in the fixed cell. Each of three unlike sites was calculated.", "No site between the atoms was calculated. Each relaxation kept its starting symmetry, so a lower form with less would have been missed. Zero-point motion and the entropy of vibrations are left out."], "caution": "Some of these results are doubtful; see the notes after them.", "values": {"replaces": "V", "heat_of_solution_from_its_element_eV": 1.53, "chemical_potential_of_the_replaced_atom_for_that_heat_from_its_element_eV": -0.86, "replaces_at_saturation": "Al", "heat_of_solution_at_saturation_eV": 2.02, "change_of_volume_Å3_per_solute_atom": 12.8}, "structure": {"cell": {"a": 2.885, "c": 13.116}, "sites": [["V", "4f", "1/3", "2/3", 0.5856], ["Al", "2c", "1/3", "2/3", 0.25], ["C", "2a", 0, 0, 0]], "relaxed_in": "r²SCAN", "starting_structure": "a calculated one from the Materials Project"}, "ground_state": {"method": "r²SCAN", "program": "dft", "energy_above_hull_meV_per_atom": 0, "magnetic_order": "none"}, "notes_on_the_results": {"notes": ["Its heat of solution on V is 1.53 eV, counted from hcp Y (space group P6_3/mmc, ferromagnetic in r²SCAN, unlike the real metal; the moments lower it by about 40 meV per atom). That is for the growth of the host that favours the solute most, with a chemical potential, counted from the element at 0 K, of −0.86 eV for V, in equilibrium with solid VAl₃ from the Materials Project and solid V₁₂Al₃C₈ from the Materials Project. It would be 1.62 eV on Al and 8.70 eV on C, in the growth that favours each. So those differences aren't site preferences. In a growth in which the host is poorest in V, the Y prefers the site of V to that of Al by 0.59 eV. In a growth in which the host is poorest in Al, the Y prefers the site of Al to that of V by 0.63 eV. In a growth in which the host is poorest in C, the Y prefers the site of Al to that of V by 0.22 eV. At saturation the heat on Al is 2.02 eV, with chemical potentials, counted from the elements at 0 K, of −0.40 eV for Y and −0.67 eV for Al, in equilibrium with solid YAl₂ from the Materials Project and solid V₂C from the Materials Project. The higher that is, the less dissolves.", "Relaxing moves the nearest atoms: 3 C by 0.10 Å outwards on average. By the cell's stress and the host's bulk modulus, each atom of Y would swell the crystal by 12.8 Å³, or 108% of a mean atom's volume. For the fixed cell's strain, 0.06 eV has been taken off its energy there. For so large a misfit, larger cells changed the heats by up to 0.2 eV in our tests. No moment was put on the solute."]}, "run_times": {"this_property": ["Choice of a supercell: 2 s on 16 vCPUs (Intel Xeon).", "r²SCAN single point, 3 runs (8 atoms, 2,160 k-points): 7 to 13 s each on 4 vCPUs, summing to 32 s.", "r²SCAN single point, 6 runs (96 atoms): from 66 s (18 k-points, spin-polarised) to 5.2 min (180 k-points, spin-polarised) on 16 vCPUs (AMD EPYC), summing to 15 min.", "r²SCAN relaxation in a fixed cell, 7 runs (96 atoms, 18 k-points): from 52 s (5 steps) to 1.8 min (spin-polarised, 5 steps) on 16 vCPUs (AMD EPYC), summing to 9.3 min.", "Together these used 6.5 vCPU-hours.", "Its runs, timed or not, include those on the perfect crystal, but not any shared ones behind its elements' energies and its competing phases."]}}